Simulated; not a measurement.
{"formula": "Na2ReCl6", "space_group": "R-3", "property": "refractive index and optical absorption", "method": {"name": "r²SCAN+rVV10 by independent particles, moved to HSE06's gap, without excitons, local fields, phonons or spin–orbit coupling", "program": "dft", "known_error": "We have no test on magnets, and in our tests on 54 other crystals with direct gaps over 1.2 eV, it missed the refractive index measured below the gap by 3% on average."}, "notes": ["In a magnet one shift for all transitions is crude, and those within an ion's own shell, which colour many such crystals, are missing. Local fields would lower the index and the absorption most for light polarised perpendicular to its layers. In our tests on four layered semiconductors, that index less the one within the layers was 0.2 to 0.6 too high, so a large birefringence may be half the real one, and a small one many times too small or of the wrong sign. If p, d or f levels of Re form a band edge, spin–orbit coupling mixes them, which can brighten a weak or forbidden transition, though not one that parity forbids, and can shrink the spread between polarisations.", "Spin–orbit coupling, which is left out, may change the gap and this spectrum.", "The onsets share the error of HSE06's gap. In our one test on a magnet of a 4d or 5d metal HSE06's gap was about 2 eV wider than the measured one, and in 44 magnetic insulators of 3d metals it missed by 0.7 eV on average.", "The remaining notes are on the crystal's structure and ground state.", "Without a U, the gap in r²SCAN+rVV10 of a compound with moments on an open d shell can be several times too narrow.", "With spin–orbit coupling a gap in r²SCAN+rVV10 is usually too narrow, so it needn't be nearer the real one than the gap without.", "The magnetic orders were compared without spin–orbit coupling, which is strong on Re, and can change which is lowest.", "r²SCAN+rVV10 can choose the wrong magnetic order, or give one to a crystal that really has none."], "caution": "Some of these results are doubtful; see the notes after them.", "values": {"refractive_index_at_long_wavelengths": 1.85, "electronic_permittivity": 3.42, "refractive_index_at_589_nm": 1.9, "refractive_index_at_589_nm_by_polarisation": {"across c": 1.91, "along c": 1.9}, "birefringence_at_long_wavelengths": 0.012, "birefringence_at_589_nm": 0.015, "abbe_number": 19, "onset_of_direct_absorption_at_1_per_μm_eV": 3.18, "onset_above_band_gap_eV": 0.17, "onset_of_direct_absorption_at_10_per_μm_eV": 3.34, "direct_absorption_at_589_nm_per_μm": 0, "efficiency_of_an_ideal_solar_cell_0.5_μm_thick_by_direct_absorption_percent": 2.1}, "structure": {"cell": {"a": 6.692, "c": 16.717}, "sites": [["Na", "6c", 0, 0, 0.3121], ["Re", "3a", 0, 0, 0], ["Cl", "18f", -0.0361, 0.2695, 0.9183]], "relaxed_in": "r²SCAN+rVV10", "starting_structure": "a calculated one, made by putting other elements into a structure from the Materials Project or the Crystallography Open Database and relaxing it with the learned potential PET-OMat"}, "ground_state": {"method": "r²SCAN+rVV10", "program": "dft", "energy_above_hull_meV_per_atom": 12, "magnetic_order": "antiferromagnetic"}, "notes_on_the_results": {"notes": ["Every transition is moved up by 1.09 eV, which makes the least direct gap 3.09 eV, as in HSE06. The band gap in HSE06 is 3.01 eV, and without phonons nothing is absorbed between the two.", "The transition across r²SCAN+rVV10's least direct gap is forbidden or nearly so: its Kane energy 2|p|²/m is under 0.01 eV. No transition at that point up to 3.0 eV higher has a mean Kane energy of 1 eV.", "Some polarisation reaches 1 per μm at 3.14 eV, and at 3.25 eV all of them do, a spread of 0.11 eV. By axis, it is first reached at 3.18 eV across c and 3.17 eV along c.", "Up to 10 eV, the mean ε₂, smoothed by 0.1 eV, has 5 peaks, of which the lowest in energy and the most prominent are 0.91 at 3.4 eV, 3.0 at 5.2 eV, 3.1 at 7.0 eV and 3.7 at 8.7 eV.", "Sunlight (AM1.5G) offers 1.8 mA/cm² above the band gap of 3.01 eV, of which a film 500 nm thick on a mirror, with no reflection at its front, absorbs 0.8 by direct transitions. With only the radiative loss of a perfect absorber with that gap, a film's efficiency would be 2.1%.", "The order of its spins splits polarisations that the given structure makes alike, so the spread of the onsets is unsure, and the birefringence may owe something to that order.", "The remaining notes are on the crystal's structure and ground state.", "The crystal lies 12 meV per atom above another structure of this formula, one from Alexandria in space group P2_1/c."]}, "run_times": {"this_property": ["HSE06 single point with band energies (18 atoms, 18 k-points, bands at 8 k-points, spin-polarised): 1.9 min on 16 vCPUs (Intel Xeon).", "r²SCAN+rVV10 single point with independent-particle optics (18 atoms, 108 k-points, 165 bands, k·p interpolation between the k-points, spin-polarised): 55 s on 16 vCPUs (AMD EPYC).", "r²SCAN+rVV10 single point with independent-particle optics (18 atoms, 108 k-points, 1 k-point for the optics, 41 empty bands, spin-polarised): 47 s on 16 vCPUs (AMD EPYC).", "Together these used 58 vCPU-minutes."]}}